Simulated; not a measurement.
{"formula": "Cu2InAlS4", "space_group": "I-4", "property": "second-order optical susceptibility", "method": {"name": "r²SCAN perturbation theory to third order, for the electrons at low frequency with the ions held", "program": "The DFT code, with our own scripts for the figures over directions", "known_error": "In our tests on CdTe, ZnGeP₂, GaAs and ZnO, whose gaps in r²SCAN are under 1.5 eV, the largest entries were 1.2, 1.2, 1.35 and 3.2 times those measured with infrared light (ZnO's by Zu et al., arXiv:2304.14532), and a smaller entry was far rougher."}, "notes": ["The response has local fields but no excitons, and keeps r²SCAN's own gap, which is about 1.2 eV on its k-mesh, though a mesh can miss the band edges.", "d is half of χ⁽²⁾, in Voigt's notation with x, y and z along a, b and c. Symmetry, and Kleinman's at low frequency, gives the entries that aren't listed, and all change sign in the inverted crystal.", "A powder's d is Kurtz and Perry's root mean square over orientations, which ignores phase matching. The largest d is a size, without its sign.", "Copper's filled 3d levels lie too high in r²SCAN, which often makes the gap far too narrow, so the electrons' response may be several times too large.", "The remaining notes are on the crystal's structure and ground state.", "r²SCAN puts Cu's and Ag's filled d levels too high, so such a compound's gap is typically 0.6 to 1.1 eV too narrow, and can close."], "values": {"powder_d_pm_per_V": 13.2, "largest_d_with_pump_and_harmonic_polarised_alike_pm_per_V": 18.0, "light_polarised_for_that_d": "at θ = 55° from z and φ = −4° from x", "d_pm_per_V": {"d31": -15.4, "d14": 2.22}, "refractive_indices_for_light_polarised": {"across c": 2.634, "along c": 2.621}, "miller_ratio_pm_per_V": 0.064}, "structure": {"cell": {"a": 5.406, "c": 10.805}, "sites": [["Cu", "2a", 0, 0, 0], ["Cu", "2c", 0, 0.5, 0.25], ["In", "2b", 0, 0, 0.5], ["Al", "2d", 0, 0.5, 0.75], ["S", "8g", 0.2319, 0.2399, 0.8674]], "relaxed_in": "r²SCAN", "starting_structure": "a calculated one from the Materials Project"}, "ground_state": {"method": "r²SCAN", "program": "dft", "energy_above_hull_meV_per_atom": 5, "magnetic_order": "none"}, "notes_on_the_results": {"notes": ["Miller's ratio is the powder's d over the cube of the mean linear susceptibility. The run bounds its own numerical error at 0.02 pm/V in an entry of d."]}, "run_times": {"this_property": ["r²SCAN DFPT Raman tensors and χ⁽²⁾ with their ground state (8 atoms, 5×5×5 k-mesh, 8×8×8 k-mesh for the density and further k-points of its own for the field's response): 2.4 min on 16 vCPUs (AMD EPYC)."]}}